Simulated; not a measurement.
{"formula": "LaRh", "space_group": "Cmcm", "property": "relaxed structure and ground state", "method": {"name": "PBEsol", "program": "VASP 6.6.1", "in_general": "The crystal is relaxed with density functional theory in VASP, a plane-wave PAW code, using PBEsol, a GGA functional, with spin. DFT starts from a learned potential's guess (PET-MAD or PET-OMat) where that lies near the starting structure, and from the starting structure too where the guess goes far. A few collinear magnetic orders are tried wherever a moment survives, and the relaxation keeps the starting symmetry unless such an order lowers it. All this is at 0 K, for perfectly ordered crystals, without zero-point energy, spin–orbit coupling, a Hubbard U or long-range dispersion forces. VASP gives the energies, forces and stresses, and our own optimiser moves the atoms and the cell, with the stress corrected for the finite cutoff."}, "structure": {"cell": {"a": 3.926, "b": 11.207, "c": 4.111}, "sites": [["La", "4c", 0, 0.1389, 0.25], ["Rh", "4c", 0, 0.4112, 0.25]], "relaxed_in": "PBEsol", "starting_structure": "a calculated one from the Materials Project", "before_relaxation": {"space_group": "Cmcm", "cell": {"a": 3.965, "b": 11.485, "c": 4.148}, "sites": [["La", "4c", 0, 0.1386, 0.25], ["Rh", "4c", 0, 0.4116, 0.25]]}}, "values": {"volume_Å3_per_atom": 22.61, "density_g_per_cm3": 8.88, "formation_energy_eV_per_atom": -0.665, "band_gap_eV": 0.0, "magnetic_order": "none"}, "notes_on_the_results": {"notes": ["Relaxed LaRh: space group Cmcm, 4 atoms in the primitive cell, 22.61 Å³ per atom, 8.88 g/cm³", "Neighbours: La has 7 Rh (4 at 2.90, 1 at 3.05 and 2 at 3.22 Å) and 8 La (2 at 3.73, 4 at 3.78 and 2 at 3.93 Å). Rh has 2 Rh at 2.86 Å and 7 La (4 at 2.90, 1 at 3.05 and 2 at 3.22 Å).", "Formation energy: −0.665 eV per atom, from double hcp La (space group P6_3/mmc) and fcc Rh (space group Fm-3m).", "Magnetism: no moments. No lower state came from starting with parallel spins.", "Band gap (PBEsol): none, so it is a metal. The density of states at the Fermi level, averaged over about 0.1 eV, is 0.44 per eV per atom."]}, "run_times": {"this_calculation": ["VASP, PBEsol single point, 3 runs (4 atoms, light settings): from 19 s (270 k-points) to 30 s (270 k-points, spin-polarised) on 16 vCPUs, summing to 73 s.", "The learned potential PET-OMat, finite-difference Hessian to precondition DFT's relaxation, 2 runs (4 atoms): 9 to 11 s each on 4 vCPUs (Intel Xeon).", "VASP, PBEsol relaxation, 2 runs (4 atoms): 1.8 min (200 k-points, 5 steps) and 3.6 min (1,200 k-points, 4 steps) on 16 vCPUs.", "VASP, PBEsol single point with band energies (4 atoms, 480 k-points, bands at 238 k-points): 2.1 min on 16 vCPUs (AMD EPYC).", "Together these used 2.3 vCPU-hours."]}}